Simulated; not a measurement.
{"formula": "YGaO3", "space_group": "P6_3cm", "property": "lattice thermal conductivity", "of": {"temperature_K": 600}, "method": {"name": "the phonons' Boltzmann equation with three-phonon, four-phonon and isotope scattering, and wave-like tunnelling between branches, on forces from r²SCAN", "program": "The DFT code, phono3py 4.13 and FourPhonon 1.3, with our own scripts for the force constants", "known_error": "In our test of r²SCAN near 300 K on 7 crystals with such strongly damped phonons, it was typically a factor of 1.4 from the measured value, and mostly too low."}, "notes": ["The crystal is taken as perfectly ordered, and any mixing of its elements on one kind of site, as in a solid solution, would usually lower the conductivity, and greatly if their masses differ widely.", "The conductivity is a mean over directions, for the perfect lattice as it is at 0 K, whether or not that survives to this temperature.", "The force constants were fitted to the forces in 48 randomly displaced supercells, with Born charges found by perturbation theory with r²SCAN.", "The strongest bonds set the cubic forces' share, which says little of a loosely held atom.", "The carriers' medians are weighted by the heat that each mode carries, and that of the free path needn't be the product of the other two. These medians follow whichever modes still carry the heat, so more scattering can raise them.", "Branches are counted from the lowest at each wavevector.", "The phonons' mesh has 147 wavevectors, and a listed mode's share of the heat is that of all its equivalent wavevectors together. The modes nearest Γ also stand for the longer waves that the mesh misses, so their shares, and those of the lowest frequencies, depend on the mesh.", "Tunnelling between branches is in the conductivity, and is left out of the shares of the heat and of the medians.", "The grains' walls are taken to scatter every phonon. The values by axis within one grain have the bulk crystal's tunnelling.", "An element's sites are numbered in the order in which the structure lists them.", "Wavevectors q are in the reciprocal axes of the conventional cell.", "The remaining notes are on the crystal's structure and ground state.", "A real form can lie above another if it is made at high pressure or temperature. DFT can also misrank two forms, as r²SCAN puts rutile above anatase, and hcp Co above bcc.", "The gap in r²SCAN is typically 20 to 30% too narrow, by our tests."], "caution": "Some of these results are doubtful; see the notes after them.", "values": {"conductivity_W_per_m_K": 5.5, "conductivity_by_axis_W_per_m_K": {"a": 4.7, "b": 4.7, "c": 7.2}, "isotopically_pure_conductivity_W_per_m_K": 5.6, "conductivity_in_100_nm_grains_W_per_m_K": 3.8, "conductivity_by_axis_within_one_100_nm_grain_W_per_m_K": {"a": 3.3, "b": 3.3, "c": 5.0}, "frequency_below_which_heat_is_carried_in_100_nm_grains_cm-1": {"50%": 79, "90%": 185}, "percent_of_heat_by_the_lowest_three_branches_in_100_nm_grains": 63, "lattice_thermal_diffusivity_mm2_per_s": 1.8, "isochoric_heat_capacity_MJ_per_m3_K": 3.15, "heat_carriers": {"median_free_path_nm": 44, "median_speed_km_per_s": 3.9, "median_lifetime_ps": 8.2, "percent_of_heat_capacity_that_carries_half_the_heat": 0.39}, "frequency_below_which_heat_is_carried_cm-1": {"50%": 66, "90%": 154}, "percent_of_heat_by_frequency_cm-1": {"0 to 50": 30, "50 to 75": 30, "75 to 100": 23, "100 to 125": 4, "125 to 150": 2, "150 to 175": 3, "175 to 200": 3, "200 to 225": 1, "over 225": 4}, "percent_of_heat_by_branch": {"1": 23, "2": 32, "3": 16, "4": 4, "5": 11, "6": 0, "7 to 90": 13}, "modes_that_carry_the_most_heat": [{"branch": 2, "at": "q = (1/7, 0, 0)", "equivalent_wavevectors": 6, "frequency_cm-1": 40, "speed_km_per_s": 4.2, "lifetime_ps": 38, "percent_of_heat": 11.4}, {"branch": 5, "at": "q = (1/7, 0, 1/3)", "equivalent_wavevectors": 12, "frequency_cm-1": 98, "speed_km_per_s": 7.0, "lifetime_ps": 6.7, "percent_of_heat": 10.6}, {"branch": 2, "at": "q = (1/7, 0, 1/3)", "equivalent_wavevectors": 12, "frequency_cm-1": 52, "speed_km_per_s": 3.9, "lifetime_ps": 15, "percent_of_heat": 7.7}, {"branch": 3, "at": "q = (1/7, 0, 0)", "equivalent_wavevectors": 6, "frequency_cm-1": 59, "speed_km_per_s": 6.3, "lifetime_ps": 8.7, "percent_of_heat": 5.8}, {"branch": 1, "at": "q = (1/7, 0, 0)", "equivalent_wavevectors": 6, "frequency_cm-1": 31, "speed_km_per_s": 3.5, "lifetime_ps": 28, "percent_of_heat": 5.8}, {"branch": 3, "at": "q = (0, 0, 1/3)", "equivalent_wavevectors": 2, "frequency_cm-1": 71, "speed_km_per_s": 7.3, "lifetime_ps": 12, "percent_of_heat": 4.7}, {"branch": 1, "at": "q = (0, 0, 1/3)", "equivalent_wavevectors": 2, "frequency_cm-1": 42, "speed_km_per_s": 4.2, "lifetime_ps": 33, "percent_of_heat": 4.2}, {"branch": 2, "at": "q = (0, 0, 1/3)", "equivalent_wavevectors": 2, "frequency_cm-1": 42, "speed_km_per_s": 4.2, "lifetime_ps": 33, "percent_of_heat": 4.2}], "heat_capacity_weighted_anharmonic_linewidth_percent_of_frequency": 6.1, "cubic_forces_at_classical_thermal_displacements_percent_of_harmonic": 21, "four_phonon_percent_of_heat_carrying_phonons_scattering": 7, "tunnelling_percent_of_conductivity": 17}, "structure": {"cell": {"a": 6.052, "c": 11.622}, "sites": [["Y", "2a", 0, 0, 0], ["Y", "4b", "1/3", "2/3", 0.0409], ["Ga", "6c", 0.3343, 0, 0.2743], ["O", "2a", 0, 0, 0.2957], ["O", "4b", "1/3", "2/3", 0.2566], ["O", "6c", 0.3071, 0, 0.1124], ["O", "6c", 0.3591, 0, 0.4353]], "relaxed_in": "r²SCAN", "starting_structure": "a calculated one from the Materials Project"}, "ground_state": {"method": "r²SCAN", "program": "dft", "energy_above_hull_meV_per_atom": 38, "magnetic_order": "none"}, "notes_on_the_results": {"notes": ["The conductivity would be 7% higher without four-phonon scattering, and unchanged in the relaxation-time approximation.", "Our own correction for the longest sound waves, which phono3py's mesh samples poorly, gives 20% of the conductivity.", "Tunnelling isn't calculated again for the mean values without four-phonon scattering, with one isotope of each element and in grains, but is held at 0.92 W/(m K).", "By the fitted force constants, the lowest optical mode at Γ is 103 cm⁻¹, moving the atoms mostly perpendicular to c, with 74% of its kinetic energy on Y (50% on Y2 and 24% on Y1), 15% on O and 11% on Ga; and the lowest mode of the waves that double the cell, at A, is 61 cm⁻¹, moving the atoms mostly perpendicular to c, with 46% of its kinetic energy on Y (31% on Y2 and 15% on Y1), 34% on Ga and 20% on O.", "At 600 K its phonons are strongly damped. Heat then also shifts their frequencies, which is left out, and can change the value by a third or more.", "A separate calculation of its harmonic spectrum, by frozen waves, found no imaginary mode at its own wavevectors.", "The remaining notes are on the crystal's structure and ground state.", "Another structure of this formula, one built by analogy in space group Pnma, lies 7 meV per atom below the crystal."]}, "run_times": {"this_property": ["Drawing of randomly displaced supercells: 2 s on 4 vCPUs (AMD EPYC).", "r²SCAN single point, 50 runs: from 11 s (90 atoms, 2 k-points) to 4.3 min (120 atoms, 4 k-points) on 4 vCPUs, summing to 48 min.", "r²SCAN single point, 2 runs (150 atoms, 4 k-points): 3 s each on one H100 GPU.", "r²SCAN DFPT permittivity and Born charges with their ground state (30 atoms, 32 k-points, further k-points of its own for the field's response): 99 s on 4 vCPUs (Intel Xeon 6975P-C).", "phono3py and FourPhonon, phonon Boltzmann transport with three-phonon scattering and randomly sampled four-phonon processes, after a fit of force constants to given forces (30 atoms, 147 three-phonon q-points): 6.3 min on 16 vCPUs (AMD EPYC).", "Together these used 5.0 vCPU-hours and 6 s of an H100."]}}